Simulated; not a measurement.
{"formula": "CaZrS3", "space_group": "Pnma", "property": "point defect", "of": {"defect": "Ni on Zr's site"}, "method": {"name": "HSE06 supercell at one k-point, with the atoms held where r²SCAN left them after a search in PBEsol, and corrected for its size", "program": "VASP 6.6.1, with our DFT code for the band gap and the permittivities, and pydefect 0.10.1 for the correction", "known_error": "Twelve levels of V to Ni in five semiconductors, none an oxide or halide, lay 0.2 eV too near the valence band on average and up to 0.75."}, "notes": ["Charges from 0 to −4 were calculated, in a supercell of 60 atoms whose images lie 9.6 Å apart. There, at one mean-value k-point, away from Γ, VASP relaxed 27 defect structures with PBEsol, and then, with r²SCAN, the best at each charge that the defect held. A relaxation stops, often at its first step in the second functional, once it is predicted to gain under 4 meV more in the first or 8 meV in the second, and that gain is counted. One that runs out of steps may have up to 50 meV left. The size correction (after Kumagai and Oba) uses a static permittivity of 45 to 46 by axis.", "VASP then ran HSE06 on four of the defect's structures and on the perfect cell, with the atoms held. Those are the states that were stable in r²SCAN or might become so, with any other spin that lay lowest in PBEsol but that neither of the two could hold, and the hybrid hasn't tested any other charge. The valence-band top is the perfect cell's highest level, moved by r²SCAN's step from its k-point to the true top, and the gap of 2.0 eV is HSE06's by our DFT code.", "Where Ni has a partly filled d or f shell, its levels are less sure, since its structures and spins come from semilocal functionals, and a hybrid too can misplace such a shell.", "Only the nearest neighbours are listed, so longer bonds may be left out.", "The remaining notes are on the crystal's structure and ground state.", "The gap in r²SCAN is typically 20 to 30% too narrow, by our tests."], "caution": "Some of these results are doubtful; see the notes after them.", "values": {"host_band_gap_eV": 2.03, "stable_charges": [0, -1, -2], "further_charges_may_be_stable": true, "transition_levels": [{"charges": "0/-1", "above_valence_band_eV": null, "below_conduction_band_eV": null}, {"charges": "-1/-2", "above_valence_band_eV": 0.21, "below_conduction_band_eV": 1.81}]}, "structure": {"cell": {"a": 7.056, "b": 9.623, "c": 6.556}, "sites": [["Ca", "4c", 0.0921, 0.25, 0.4671], ["Zr", "4a", 0, 0, 0], ["S", "4c", 0.4648, 0.25, 0.6253], ["S", "8d", 0.1904, 0.5635, 0.683]], "relaxed_in": "r²SCAN", "starting_structure": "a calculated one from the Materials Project"}, "ground_state": {"method": "r²SCAN", "program": "our DFT code", "energy_above_hull_meV_per_atom": 29, "magnetic_order": "none"}, "notes_on_the_results": {"notes": ["As the Fermi level rises through the gap, the defect's charge goes from 0 to −1, then −2. (0/−1) isn't settled: at a charge of 0, a further hole may well be held like the one before it, but this method can't show by how much. (−1/−2) lies 0.21 eV above the valence-band top and 1.81 eV below the conduction-band bottom. It isn't known whether the defect can turn positive.", "Counting from the valence-band top, the study from r²SCAN's energies, in the same gap, has (0/−1) at 0.45 eV; (−1/−2) at 0.56 eV.", "At a charge of −2, with two unpaired electrons and 84% of the atoms' spin on one Ni, it has 6 S at 2.48 to 2.52 Å, where Zr had 6 S at 2.56 Å. At a charge of −1, with one unpaired electron and 72% of the atoms' spin on one Ni, it has 6 S at 2.39 to 2.54 Å, where Zr had 6 S at 2.56 Å.", "These further numbers aren't settled. By HSE06's own states, at 0, −1, −2 and −3, (0/−1) lies 0.05 eV inside the valence band."]}, "run_times": {"this_property": ["Our DFT code, r²SCAN single point (20 atoms, 24 k-points): 12 s on 4 vCPUs (AMD EPYC).", "Our DFT code, HSE06 single point with band energies (20 atoms, 24 k-points, bands at 5 k-points): 3.0 min on 16 vCPUs (AMD EPYC).", "Our DFT code, r²SCAN single point with band energies (20 atoms, 54 k-points, bands at 4 k-points): 20 s on 4 vCPUs (AMD EPYC).", "Our DFT code, r²SCAN DFPT Γ-point phonons, permittivity and Born charges with their ground state (20 atoms, 36 k-points, 210-point k-mesh for the density and further k-points of its own for the field's response): 2.6 min on 16 vCPUs (AMD EPYC).", "pydefect, finite-size charge corrections, 30 runs: 2 s each on 4 vCPUs, summing to 60 s.", "Its runs, timed or not, include those on the perfect crystal, and the semilocal search for the defect's structures."]}}